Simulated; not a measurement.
{"formula": "TaOI2", "space_group": "C2/m", "property": "point defect", "of": {"defect": "O vacancy"}, "method": {"name": "HSE06 supercell at one k-point, with the atoms held where r²SCAN+rVV10 left them after a search in PBEsol, and corrected for its size", "program": "VASP 6.6.1, with our DFT code for the band gap and the permittivities, and pydefect 0.10.1 for the correction", "known_error": "Seven anion vacancies' levels were 0.5 eV from measured ones on average."}, "notes": ["Charges from +2 to −2 were calculated, in a supercell of 48 atoms whose images lie 10.9 Å apart. There, at one mean-value k-point, away from Γ, VASP relaxed eleven defect structures with PBEsol, and then, with r²SCAN+rVV10, the best at each charge that the defect held. A relaxation stops, often at its first step in the second functional, once it is predicted to gain under 4 meV more in the first or 8 meV in the second, and that gain is counted. One that runs out of steps may have up to 50 meV left. The size correction (after Kumagai and Oba) uses a static permittivity of 6 to 43 by axis.", "Each charge's spin was chosen at a k-point that splits degenerate levels, and in PBEsol unless another came close there, so a higher one may be the true one.", "The remaining notes are on the crystal's structure and ground state.", "The gap of a halide in r²SCAN+rVV10 is typically 25 to 35% too narrow, by our tests."], "caution": "Some of these results are doubtful; see the notes after them.", "structure": {"cell": {"a": 15.443, "b": 3.864, "c": 7.461, "beta": 105.29}, "sites": [["Ta", "4i", 0.0004, 0, 0.2945], ["O", "4i", 0.5007, 0, 0.2874], ["I", "4i", 0.1263, 0, 0.0679], ["I", "4i", 0.1547, 0, 0.5863]], "relaxed_in": "r²SCAN+rVV10", "starting_structure": "a measured one from the Crystallography Open Database"}, "values": {"host_band_gap_eV": 1.68, "stable_charges": null, "transition_levels": [{"charges": "+2/+1", "above_valence_band_eV": 0.92, "below_conduction_band_eV": 0.76}, {"charges": "+1/0", "above_valence_band_eV": null, "below_conduction_band_eV": null}]}, "ground_state": {"method": "r²SCAN+rVV10", "program": "our DFT code", "energy_above_hull_meV_per_atom": 0, "magnetic_order": "none"}, "notes_on_the_results": {"notes": ["VASP then ran HSE06 on three of the defect's structures and on the perfect cell, with the atoms held. Those are the states that were stable in r²SCAN or might become so, and the hybrid hasn't tested any other charge. The valence-band top is the perfect cell's highest level, moved by r²SCAN's step from its k-point to the true top, and the gap of 1.7 eV is HSE06's by our DFT code. These values leave out spin–orbit coupling, which narrows the ground state's gap by 0.04 eV.", "The study in r²SCAN has these doubts. A separate search, for the crystal's doping limits, found this defect lower, with a formation energy at the valence-band top of −0.21 eV at a charge of +4. So which charges are stable isn't settled, nor is any level or energy that this undercuts. The hybrid ran only on its structures, so a level beside a charge of +4 isn't settled here either.", "A carrier that is widely spread in r²SCAN isn't shown to be localised in the hybrid. In so small a cell its exchange with itself and the size correction then make its level too deep, so that isn't settled.", "As the Fermi level rises through the gap, the defect's charge seems to go from +2 to +1, then 0. (+2/+1) lies 0.92 eV above the valence-band top and 0.76 eV below the conduction-band bottom. (+1/0) isn't settled, and came out 1.58 eV above the valence-band top and 0.10 eV below the conduction-band bottom. No negative state was found to be stable in the gap.", "Counting from the valence-band top, the study from r²SCAN+rVV10's energies, in the same gap, has (+2/+1) at 0.82 eV; (+1/0) not settled.", "At a charge of 0, with two unpaired electrons and 73% of the atoms' spin on three Ta, its 2 nearest Ta (at first 1.93 Å away) move about 0.05 Å outwards. At a charge of +1, with one unpaired electron and 70% of the atoms' spin on two Ta, its 2 nearest Ta (at first 1.93 Å away) move about 0.1 Å outwards. At a charge of +2, its 2 nearest Ta (at first 1.93 Å away) move about 0.15 Å outwards."]}, "run_times": {"this_property": ["Our DFT code, r²SCAN single point (8 atoms, 48 k-points): 9 s on 4 vCPUs (Intel Xeon Platinum 8375C).", "Our DFT code, r²SCAN single point (8 atoms, 200 k-points): 3 s on one H100 GPU.", "Our DFT code, r²SCAN single point with band energies, 4 runs (8 atoms): from 5 s (48 k-points, bands at 10 k-points) to 16 s (48 k-points, bands at 109 k-points) on 4 vCPUs, summing to 38 s.", "Our DFT code, HSE06 single point with band energies (8 atoms, 80 k-points, bands at 4 k-points): 2.5 min on 16 vCPUs (AMD EPYC).", "Our DFT code, r²SCAN DFPT Γ-point phonons, permittivity and Born charges with their ground state (8 atoms, 120 k-points, further k-points of its own for the field's response): 5 s on one H100 GPU.", "pydefect, finite-size charge corrections, 13 runs: 2 to 3 s each on 4 vCPUs, summing to 34 s.", "Its runs, timed or not, include those on the perfect crystal, and the semilocal search for the defect's structures."]}}